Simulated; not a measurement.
{"formula": "Rb4BiPu3O12", "space_group": "P-1", "property": "electric field gradients and quadrupole couplings", "method": {"name": "r²SCAN+U (U = 1 eV on Pu)", "program": "dft", "known_error": "In our tests on 74 crystals, none a known magnet or with a U, 83 quadrupole couplings lay typically 10% from the measured ones, but small ones can be far off, and in four salts with nearly degenerate d orbitals Fe's Mössbauer splittings were mostly 1.6 to 3 times too large."}, "notes": ["The gradients are for atoms at rest. Vzz is the tensor's principal value of largest size. A coupling is the size of eQVzz/h, for the isotope's tabulated quadrupole moment Q (Stone, IAEA, INDC(NDS)-0833, 2021, and for Bi arXiv:2503.19488). A site's number counts its element's sites in the structure's order. The gradients are calculated with harder PAW data than usual, which can change the gradients at elements other than Bi by about a tenth.", "Spin–orbit coupling is left out, which can move the gradients at and beside Bi and Pu. In our tests it moved some heavy elements' by next to nothing, and Bi's in Bi₂Se₃ by over half.", "The gradients are those of the magnetic state, whose order, uneven filling of the orbitals or slight distortion can give a site a gradient or an asymmetry that the structure's symmetry forbids. Where it makes a site's atoms differ, the largest is given. An NQR line leaves out the hyperfine field of that order, which would split it.", "The remaining notes are on the crystal's structure and ground state.", "The ground state's band edges weren't searched for again with spin–orbit coupling, so its gap with that may be too wide. The ground state's two gaps alone don't show whether spin–orbit coupling has inverted the bands.", "With spin–orbit coupling a gap in r²SCAN+U is usually too narrow, unless the bands are inverted, so it needn't be nearer the real one than the gap without.", "r²SCAN+U can choose the wrong magnetic order, or give one to a crystal that really has none.", "With a U, an order of the f orbitals can distort a crystal far more than it really does."], "caution": "Some of these results are doubtful; see the notes after them.", "structure": {"cell": {"a": 7.57, "b": 7.577, "c": 12.402, "alpha": 90.03, "beta": 90.02, "gamma": 110.22}, "sites": [["Rb", "1a", 0, 0, 0], ["Rb", "1b", 0, 0, 0.5], ["Rb", "1e", 0.5, 0.5, 0], ["Rb", "1h", 0.5, 0.5, 0.5], ["Rb", "2i", 0.2464, 0.754, 0.2499], ["Rb", "2i", 0.2531, 0.7447, 0.7501], ["Bi", "2i", 0.265, 0.2335, 0.75], ["Pu", "1c", 0, 0.5, 0], ["Pu", "1d", 0.5, 0, 0], ["Pu", "1f", 0.5, 0, 0.5], ["Pu", "1g", 0, 0.5, 0.5], ["Pu", "2i", 0.2478, 0.2533, 0.2497], ["O", "2i", 0.0247, 0.0305, 0.25], ["O", "2i", 0.102, 0.3946, 0.6074], ["O", "2i", 0.106, 0.3914, 0.8966], ["O", "2i", 0.1188, 0.3801, 0.3803], ["O", "2i", 0.1207, 0.3787, 0.1199], ["O", "2i", 0.2703, 0.7676, 0.9994], ["O", "2i", 0.2715, 0.7684, 0.5009], ["O", "2i", 0.3763, 0.1214, 0.6262], ["O", "2i", 0.3764, 0.1209, 0.8733], ["O", "2i", 0.3823, 0.1192, 0.3829], ["O", "2i", 0.3839, 0.1191, 0.1156], ["O", "2i", 0.4707, 0.4762, 0.2494]], "relaxed_in": "r²SCAN+U (U = 1 eV on Pu)", "starting_structure": "a calculated one from the Alexandria database"}, "values": {"sites": {"Rb1": {"Vzz_1e21_V_per_m2": 2.55, "asymmetry": 0.34, "isotope": "87Rb", "quadrupole_coupling_size_MHz": 8.24, "highest_NQR_line_MHz": 4.2}, "Rb2": {"Vzz_1e21_V_per_m2": 2.8, "asymmetry": 0.37, "isotope": "87Rb", "quadrupole_coupling_size_MHz": 9.02, "highest_NQR_line_MHz": 4.62}, "Rb3": {"Vzz_1e21_V_per_m2": 2.84, "asymmetry": 0.32, "isotope": "87Rb", "quadrupole_coupling_size_MHz": 9.17, "highest_NQR_line_MHz": 4.66}, "Rb4": {"Vzz_1e21_V_per_m2": 3.18, "asymmetry": 0.38, "isotope": "87Rb", "quadrupole_coupling_size_MHz": 10.3, "highest_NQR_line_MHz": 5.25}, "Rb5": {"Vzz_1e21_V_per_m2": 2.19, "asymmetry": 0.11, "isotope": "87Rb", "quadrupole_coupling_size_MHz": 7.07, "highest_NQR_line_MHz": 3.54}, "Rb6": {"Vzz_1e21_V_per_m2": 2.38, "asymmetry": 0.14, "isotope": "87Rb", "quadrupole_coupling_size_MHz": 7.69, "highest_NQR_line_MHz": 3.86}, "Bi": {"Vzz_1e21_V_per_m2": 58.7, "asymmetry": 0.59, "Vzz_axis": "at 90° to its shortest bond (to O)", "isotope": "209Bi", "quadrupole_coupling_size_MHz": 599, "highest_NQR_line_MHz": 97.0}, "Pu1": {"Vzz_1e21_V_per_m2": null}, "Pu2": {"Vzz_1e21_V_per_m2": null}, "Pu3": {"Vzz_1e21_V_per_m2": null}, "Pu4": {"Vzz_1e21_V_per_m2": null}, "Pu5": {"Vzz_1e21_V_per_m2": null}, "O1": {"Vzz_1e21_V_per_m2": 6.32, "asymmetry": 0.05, "isotope": "17O", "quadrupole_coupling_size_MHz": 3.91, "highest_NQR_line_MHz": 1.17}, "O2": {"Vzz_1e21_V_per_m2": 5.55, "asymmetry": 0.5, "isotope": "17O", "quadrupole_coupling_size_MHz": 3.43, "highest_NQR_line_MHz": 0.986}, "O3": {"Vzz_1e21_V_per_m2": 5.45, "asymmetry": 0.42, "isotope": "17O", "quadrupole_coupling_size_MHz": 3.37, "highest_NQR_line_MHz": 0.979}, "O4": {"Vzz_1e21_V_per_m2": 4.88, "asymmetry": 0.88, "isotope": "17O", "quadrupole_coupling_size_MHz": 3.02, "highest_NQR_line_MHz": 0.814}, "O5": {"Vzz_1e21_V_per_m2": 4.1, "asymmetry": 0.62, "isotope": "17O", "quadrupole_coupling_size_MHz": 2.54, "highest_NQR_line_MHz": 0.716}, "O6": {"Vzz_1e21_V_per_m2": 5.8, "asymmetry": 0.57, "isotope": "17O", "quadrupole_coupling_size_MHz": 3.59, "highest_NQR_line_MHz": 1.02}, "O7": {"Vzz_1e21_V_per_m2": 5.74, "asymmetry": 0.55, "isotope": "17O", "quadrupole_coupling_size_MHz": 3.55, "highest_NQR_line_MHz": 1.01}, "O8": {"Vzz_1e21_V_per_m2": 7.63, "asymmetry": 0.26, "isotope": "17O", "quadrupole_coupling_size_MHz": 4.72, "highest_NQR_line_MHz": 1.4}, "O9": {"Vzz_1e21_V_per_m2": 7.7, "asymmetry": 0.27, "isotope": "17O", "quadrupole_coupling_size_MHz": 4.77, "highest_NQR_line_MHz": 1.41}, "O10": {"Vzz_1e21_V_per_m2": 5.42, "asymmetry": 0.76, "isotope": "17O", "quadrupole_coupling_size_MHz": 3.36, "highest_NQR_line_MHz": 0.924}, "O11": {"Vzz_1e21_V_per_m2": 5.9, "asymmetry": 0.56, "isotope": "17O", "quadrupole_coupling_size_MHz": 3.65, "highest_NQR_line_MHz": 1.04}, "O12": {"Vzz_1e21_V_per_m2": 6.25, "asymmetry": 0.03, "isotope": "17O", "quadrupole_coupling_size_MHz": 3.87, "highest_NQR_line_MHz": 1.16}}}, "ground_state": {"method": "r²SCAN+U", "program": "dft", "energy_above_hull_meV_per_atom": 22, "magnetic_order": "ferrimagnetic"}, "notes_on_the_results": {"notes": ["In 10²¹ V/m², Vzz comes out as +78.2 (asymmetry 0.55) at Pu1, +15.8 (asymmetry 0.66) at Pu2, +18.0 (asymmetry 0.26) at Pu3, +74.9 (asymmetry 0.63) at Pu4 and +33.6 (asymmetry 0.19) at Pu5. That isn't given as a value, since the f shell may be partly filled, and this calculation can't be relied on for which of its orbitals are filled.", "By Löwdin's projections, Bi's p orbital along the axis of Vzz holds 0.53 electrons, and the two across it 0.59 each on average. These counts move charge from anions to cations, so they compare only between sites with like neighbours, and to about 0.03 electron. In our tests an imbalance of under 0.2 electron followed the gradient poorly.", "Where the asymmetry is near 1, Vzz's sign and axis say little.", "The remaining notes are on the crystal's structure and ground state.", "The crystal's structure is within 0.1 Å of space group Cmcm.", "The crystal's relaxation began in space group Im-3m with 20 atoms in the primitive cell, and didn't keep that symmetry.", "The ground state's moments on plutonium are the spins alone, without the orbital moments that spin–orbit coupling brings. The real moments on plutonium, and their order, may be quite different, or they may vanish.", "The electrons with a U may settle in several states, and this is the lowest that a search found in this cell."]}, "run_times": {"this_property": ["r²SCAN+U single point with electric field gradients (40 atoms, 75 k-points, spin-polarised, 800 eV cutoff): 10 min on 32 vCPUs (Intel Xeon).", "r²SCAN+U single point (40 atoms, 75 k-points, spin-polarised): 10 min on 16 vCPUs (Intel Xeon).", "Together these used 8.3 vCPU-hours."]}}